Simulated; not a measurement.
{"formula": "BaCrF5", "space_group": "P2_12_12_1", "property": "relaxed structure and formation energy", "method": {"name": "r²SCAN+U (U = 1 eV on Cr)", "program": "dft", "known_error": "On oxides and halides with a U in our tests, it missed measured formation enthalpies by 0.03 eV per atom and volumes by 1% on average. Its competing phases and elements may have used any of our builds. Put on one zero, their energies agreed within 0.13 meV per atom in nine of ten, but about one magnetic run in fifty ended in another state."}, "notes": ["The hull is built from a list of measured and predicted phases of these elements, in the same method. Most of those were relaxed by a learned potential and then loosely by DFT, which in a few left the potential's cell as it was.", "The energies of the metals with a U, and of O₂, F₂ and Cl₂, each have a shift that is fitted to measured formation enthalpies.", "In our tests on fluorides of Cr and Co, the method favoured the metal's higher valence by about 0.2 eV per metal atom, which bears on the energy above the hull.", "A label such as F1 counts that element's sites, in the structure's order.", "The formation energy is relative to bcc Ba, Cr's fitted energy and F₂'s fitted energy.", "In our tests on five chlorides and bromides, the gap in r²SCAN with a U was up to 1.5 eV too narrow. We have tested no fluoride, whose gap may be several eV too narrow.", "r²SCAN+U can choose the wrong magnetic order, or give one to a crystal that really has none."], "structure": {"cell": {"a": 4.911, "b": 5.71, "c": 13.941}, "sites": [["Ba", "4a", 0.2284, 0.1592, 0.1583], ["Cr", "4a", 0.1727, 0.1459, 0.4156], ["F", "4a", 0.0139, 0.8702, 0.0021], ["F", "4a", 0.0236, 0.8954, 0.4862], ["F", "4a", 0.1282, 0.6506, 0.1684], ["F", "4a", 0.174, 0.0743, 0.8297], ["F", "4a", 0.1937, 0.6019, 0.8393]], "relaxed_in": "r²SCAN+U (U = 1 eV on Cr)", "before_relaxation": {"source": "a calculated one from the Materials Project", "space_group": "P2_12_12_1", "cell": {"a": 4.897, "b": 5.716, "c": 13.963}, "sites": [["Ba", "4a", 0.2243, 0.1602, 0.1584], ["Cr", "4a", 0.175, 0.1471, 0.4159], ["F", "4a", 0.0088, 0.8712, 0.0011], ["F", "4a", 0.0259, 0.8972, 0.4869], ["F", "4a", 0.1295, 0.653, 0.1673], ["F", "4a", 0.1755, 0.0744, 0.8295], ["F", "4a", 0.1928, 0.6008, 0.839]]}}, "values": {"formation_energy_eV_per_atom": -3.615, "energy_above_hull_meV_per_atom": 0, "band_gap_eV": 4.06, "gap_is_direct": true, "least_direct_gap_eV": 4.06, "density_g_per_cm3": 4.83, "volume_Å3_per_atom": 13.96, "magnetic_order": "antiferromagnetic", "kind_of_order_is_decided_in_this_method": true, "net_moment_μB_per_formula_unit": 0.0, "dimensions_of_bonding": 3, "is_polar": false, "nearest_neighbours_Å": {"Cr–F": 1.88, "Ba–F": 2.67}, "neighbours": {"Ba": "12 F at 2.67 to 3.12 Å [BaF₁₂ cuboctahedron]", "Cr": "6 F at 1.88 to 1.96 Å [CrF₆ octahedron, angles 85 to 96°]", "F1": "2 Cr at 1.95 and 1.96 Å (135° apart) and 1 Ba at 2.93 Å", "F2": "1 Cr at 1.88 Å and 2 Ba at 2.71 and 2.72 Å", "F3 and F5": "1 Cr at 1.89 to 1.91 Å and 3 Ba at 2.73 to 3.02 Å", "F4": "1 Cr at 1.89 Å and 3 Ba (1 at 2.67, 1 at 2.78 and 1 at 3.12 Å)"}, "shortest_distances_of_other_pairs_Å": {"Ba–Cr": 3.56, "Cr–Cr": 3.6}, "lowest_mixture_of_other_formulas": [{"formula": "CrF3", "space_group": "R-3c", "share_of_atoms": 0.571, "formation_energy_eV_per_atom": -3.044, "structure_is_from": "the Materials Project"}, {"formula": "BaF2", "space_group": "Fm-3m", "share_of_atoms": 0.429, "formation_energy_eV_per_atom": -4.197, "structure_is_from": "the Materials Project"}], "energy_above_that_mixture_meV_per_atom": -77}, "notes_on_the_results": {"notes": ["DFT reaches this structure both by itself and after a learned potential has taken the relaxation's first steps. No distortion of lower symmetry was looked for, except any that an order of spins or orbitals brings, so the crystal may be unstable against one.", "Through its 12 F, Ba shares faces with 2 Ba and 3 Cr, edges with 4 Ba and 1 Cr, and corners with 4 Ba and 2 Cr. Through its 6 F, Cr shares faces with 3 Ba, an edge with 1 Ba, and corners with 2 Ba and 2 Cr (Cr–F–Cr 135°).", "Another structure of this formula, one built by analogy with a form of CaCrF₅, in space group C2/c, lies 95 meV per atom above the crystal.", "The relaxed crystal is itself among the listed phases, one from the Materials Project, and the Materials Project or the COD lists a sample in its space group.", "Occupations of the d shells' natural orbitals, out of 1 for each spin, with U = 1 eV on Cr: Cr, majority 0.98 × 2, 0.97, 0.25, 0.23 and minority 0.21, 0.19, 0.09 × 2, 0.08.", "The band gap is direct, at a point near k = (0.14, 0.5, 0). The valence bands are as high at the zone-boundary point k = (0.5, 0.5, 0), to within 0.01 eV. The conduction bands are as low at Γ, to within 0.01 eV. Here k is in the reciprocal axes of the conventional cell."]}, "run_times": {"relaxation_and_ground_state": ["The learned potential PET-OMat, first guess at the structure, which DFT may not use (28 atoms): 10 s on 4 vCPUs (AMD EPYC).", "r²SCAN+U single point, 8 runs (28 atoms): from 22 s (24 k-points, light settings) to 44 s (24 k-points, spin-polarised) on 4 vCPUs (AMD EPYC), summing to 4.5 min.", "r²SCAN+U single point, 14 runs (spin-polarised): from 12 s (28 atoms, 24 k-points, light settings) to 81 s (28 atoms, 100 k-points) on 16 vCPUs (AMD EPYC), summing to 6.5 min.", "r²SCAN+U relaxation, 2 runs (28 atoms, spin-polarised): 15 s (18 k-points, 3 steps) and 33 s (24 k-points, 7 steps) on 16 vCPUs (AMD EPYC).", "r²SCAN+U single point with band energies, 2 runs (28 atoms, 100 k-points, spin-polarised): 74 s (bands at 43 k-points) and 2.1 min (bands at 107 k-points) on 16 vCPUs (AMD EPYC).", "Together these used 3.1 vCPU-hours."]}}